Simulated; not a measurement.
{"formula": "BaAu6Al4", "space_group": "P1", "property": "electric field gradients and quadrupole couplings", "method": {"name": "r²SCAN", "program": "dft", "known_error": "These runs use's own PAW data, which differ from the ground state's."}, "notes": ["The gradients are for atoms at rest. Vzz is the tensor's principal value of largest size. A coupling is the size of eQVzz/h, for the isotope's tabulated quadrupole moment Q (Stone, IAEA, INDC(NDS)-0833, 2021). A site's number counts its element's sites in the structure's order.", "Spin–orbit coupling is left out, which can move the gradients at and beside Au. In our tests it moved some heavy elements' by next to nothing, and Bi's in Bi₂Se₃ by over half."], "caution": "Some of these results are doubtful; see the notes after them.", "values": {"sites": {"Ba": {"Vzz_1e21_V_per_m2": 3.87, "asymmetry": 0.93, "isotope": "137Ba", "quadrupole_coupling_size_MHz": 22.1, "highest_NQR_line_MHz": 12.5}, "Au1": {"Vzz_1e21_V_per_m2": 29.7, "asymmetry": 0.85, "Vzz_axis": "at 76° to its shortest bond (to Al)", "isotope": "197Au", "quadrupole_coupling_size_MHz": 393, "highest_NQR_line_MHz": 219}, "Au2": {"Vzz_1e21_V_per_m2": 11.3, "asymmetry": 0.71, "Vzz_axis": "at 59° to its shortest bond (to Al)", "isotope": "197Au", "quadrupole_coupling_size_MHz": 150, "highest_NQR_line_MHz": 81.1}, "Au3": {"Vzz_1e21_V_per_m2": 33.9, "asymmetry": 0.41, "Vzz_axis": "at 74° to its shortest bond (to Al)", "isotope": "197Au", "quadrupole_coupling_size_MHz": 448, "highest_NQR_line_MHz": 230}, "Au4": {"Vzz_1e21_V_per_m2": 17.0, "asymmetry": 0.67, "Vzz_axis": "at 83° to its shortest bond (to Al)", "isotope": "197Au", "quadrupole_coupling_size_MHz": 224, "highest_NQR_line_MHz": 120}, "Au5": {"Vzz_1e21_V_per_m2": 15.1, "asymmetry": 0.54, "Vzz_axis": "along a", "isotope": "197Au", "quadrupole_coupling_size_MHz": 199, "highest_NQR_line_MHz": 104}, "Au6": {"Vzz_1e21_V_per_m2": 24.8, "asymmetry": 0.38, "Vzz_axis": "at 83° to its shortest bond (to Al)", "isotope": "197Au", "quadrupole_coupling_size_MHz": 328, "highest_NQR_line_MHz": 168}, "Al1": {"Vzz_1e21_V_per_m2": 3.68, "asymmetry": 0.68, "isotope": "27Al", "quadrupole_coupling_size_MHz": 13.0, "highest_NQR_line_MHz": 3.63}, "Al2": {"Vzz_1e21_V_per_m2": -2.12, "asymmetry": 0.71, "isotope": "27Al", "quadrupole_coupling_size_MHz": 7.5, "highest_NQR_line_MHz": 2.08}, "Al3": {"Vzz_1e21_V_per_m2": 1.84, "asymmetry": 0.73, "isotope": "27Al", "quadrupole_coupling_size_MHz": 6.54, "highest_NQR_line_MHz": 1.81}, "Al4": {"Vzz_1e21_V_per_m2": 4.37, "asymmetry": 0.19, "isotope": "27Al", "quadrupole_coupling_size_MHz": 15.5, "highest_NQR_line_MHz": 4.61}}}, "structure": {"cell": {"a": 6.594, "b": 6.648, "c": 6.838, "alpha": 118.38, "beta": 116.14, "gamma": 92.07}, "sites": [["Ba", "1a", 0, 0, 0], ["Au", "1a", 0.1077, 0.076, 0.584], ["Au", "1a", 0.2047, 0.5224, 0.0185], ["Au", "1a", 0.508, 0.5298, 0.4669], ["Au", "1a", 0.5855, 1.0142, 0.2511], ["Au", "1a", 0.6855, 0.3474, 0.7838], ["Au", "1a", 0.9502, 0.4488, 0.5108], ["Al", "1a", 0.4076, 0.6367, 0.8109], ["Al", "1a", 0.423, 0.9065, 0.4904], ["Al", "1a", 0.5269, 0.2648, 0.0347], ["Al", "1a", 0.9617, 0.633, 0.2718]], "relaxed_in": "r²SCAN", "starting_structure": "a calculated one from the Alexandria database"}, "ground_state": {"method": "r²SCAN", "program": "dft", "energy_above_hull_meV_per_atom": 77, "magnetic_order": "none"}, "notes_on_the_results": {"notes": ["By Löwdin's projections in the DFT code, Au1's d orbitals hold 9.65 electrons, and dxy + dx²−y² − (dxz + dyz)/2 − dz² is −0.07, with z along the axis of Vzz; Au3's d orbitals hold 9.65 electrons, and dxy + dx²−y² − (dxz + dyz)/2 − dz² is −0.07, with z along the axis of Vzz; Au6's d orbitals hold 9.65 electrons, and dxy + dx²−y² − (dxz + dyz)/2 − dz² is −0.09, with z along the axis of Vzz. These counts move charge from anions to cations, so they compare only between sites with like neighbours, and to about 0.03 electron. A positive imbalance makes Vzz more positive, but uneven p orbitals, which aren't counted, often outweigh it.", "The gradient at Au1, Au2, Au3, Au4, Au5 and Au6 is less sure than the known error says. Those of linear gold(I) were 11 to 38% too small, and those of square-planar gold(III) up to 1.9 mm/s off, most of all where the measured one is near zero.", "At Ba, Al1, Al2, Al3 and Al4, a coarser mesh of k-points may change the gradient by up to a quarter, or by 0.04 × 10²¹ V/m² where it is small.", "Where the asymmetry is near 1, Vzz's sign and axis say little."]}, "run_times": {"this_property": ["r²SCAN single point with electric field gradients (11 atoms, 900 k-points): 2.1 min on 16 vCPUs (Intel Xeon).", "r²SCAN single point with electric field gradients on a coarser k-mesh as a check (11 atoms, 448 k-points): 1.9 min on 4 vCPUs (Intel Xeon).", "r²SCAN single point (11 atoms, 448 k-points): 38 s on 16 vCPUs (AMD EPYC).", "Together these used 52 vCPU-minutes."]}}